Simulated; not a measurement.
{"formula": "MgFe2O5", "space_group": "Cmcm", "property": "Bader charges", "method": {"name": "r²SCAN+U (U = 2.5 eV on Fe), with Bader's analysis of the density", "program": "our DFT code", "known_error": "In our tests on over 100 crystals, our DFT code's and VASP's mean charges of an element differed by 0.01 e in the median, and by about 0.3 e at most, in perchlorates, where our DFT code's match a calculation with all the electrons."}, "notes": ["Sites are numbered by element in the order of the structure's list, and are given only where an element's atoms differ by 0.05 e or more.", "A Bader charge is not an oxidation state: in a salt it's usually smaller, and in an alloy it also counts how the atoms share the space.", "Our own script averages the atoms' charges, and gives any maximum of the density on a bond between two like atoms of a non-metal or metalloid to those atoms.", "The remaining notes are on the crystal's structure and ground state.", "In our tests on oxides, the gap in r²SCAN with a U missed measured ones by 0.5 eV on average, and was about as often too wide as too narrow.", "r²SCAN+U can choose the wrong magnetic order, or give one to a crystal that really has none."], "caution": "The crystal's structure or ground state is in some doubt; see the notes after the results.", "structure": {"cell": {"a": 3.943, "b": 9.425, "c": 9.483}, "sites": [["Mg", "4c", 0, 0.2088, 0.25], ["Fe", "8f", 0, 0.1389, 0.5582], ["O", "4c", 0, 0.7818, 0.25], ["O", "8f", 0, 0.0446, 0.1146], ["O", "8f", 0, 0.3095, 0.0537]], "relaxed_in": "r²SCAN+U (U = 2.5 eV on Fe)", "starting_structure": "a calculated one from the Alexandria database"}, "values": {"mean_charges_e": {"Mg": 1.76, "Fe": 1.96, "O": -1.14}, "charges_of_unlike_sites_e": {"O1": -1.29, "O2": -1.02, "O3": -1.18}, "mean_basin_volumes_Å3": {"Mg": 4.7, "Fe": 7.1, "O": 13.8}}, "ground_state": {"method": "r²SCAN+U", "program": "our DFT code", "energy_above_hull_meV_per_atom": 156, "magnetic_order": "antiferromagnetic"}, "notes_on_the_results": {"notes": ["The remaining notes are on the crystal's structure and ground state.", "In its magnetic order, a distortion shifts atoms by up to 0.01 Å, which is averaged out in the structure that is given."]}, "run_times": {"this_property": ["Our DFT code, r²SCAN+U single point with Bader charges (32 atoms, 240 k-points, spin-polarised): 79 s on 16 vCPUs (AMD EPYC)."]}}